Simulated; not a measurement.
{"formula": "V5Ga2C3", "space_group": "R-3m", "property": "surface energy and work function", "of": {"face": "(0 1 -1 2)", "termination": "Ga, with V at 0.61 Å, V at 1.07 Å, C at 1.33 Å and VC at 2.03 Å beneath it as cut"}, "method": {"name": "r²SCAN on a slab", "program": "dft", "known_error": "In our r²SCAN tests, work functions were 0.2 eV too low on average and up to 0.7 (37 faces of 16 crystals), and five elements' mean surface energies within 21% of measurement; compounds' are untested."}, "notes": ["The surface stress is rough: in our test on one face of a metal, it went from 0.8 to 1.9 N/m with the mesh and the thickness.", "The cut isn't flat, but goes round some atoms.", "The cut breaks 35.9 V–V (2.77 to 2.92 Å), 13.5 V–C (1.99 to 2.09 Å), 9.0 Ga–Ga (2.92 Å) and 9.0 V–Ga (2.69 to 2.70 Å) bonds per nm², for the two new faces together.", "The slab is bare and stoichiometric. A learned potential (PET-OMat) chose its cut and starting positions, from which r²SCAN relaxed it. A reconstruction may have been missed, and no other thickness was tried."], "values": {"surface_energy_J_per_m2": 2.05, "work_function_eV": 4.27, "tensile_surface_stress_averaged_over_directions_N_per_m": 2.0, "outer_atoms_move_out_from_slab_middle_A": {"Ga": -0.12}}, "structure": {"cell": {"a": 2.919, "c": 45.544}, "sites": [["V", "3a", 0, 0, 0], ["V", "6c", 0, 0, 0.1908], ["V", "6c", 0, 0, 0.2831], ["Ga", "6c", 0, 0, 0.0965], ["C", "3b", 0, 0, 0.5], ["C", "6c", 0, 0, 0.3604]], "relaxed_in": "r²SCAN", "starting_structure": "a calculated one, made by putting other elements into a structure from the Materials Project or the Crystallography Open Database and relaxing it with the learned potential PET-OMat", "slab": {"atoms": 50, "thickness_A": 12.6, "surface_cell": {"a": 2.92, "b": 15.27, "gamma": 90.0}}}, "ground_state": {"method": "r²SCAN", "program": "dft", "energy_above_hull_meV_per_atom": 0, "magnetic_order": "none"}, "run_times": {"this_property": ["The learned potential PET-OMat, first guess at the structure, which DFT may not use (10 atoms): 12 s on 4 vCPUs (AMD EPYC).", "The learned potential PET-OMat, screening and relaxations of candidate slabs, 3 runs (at most 112 atoms): from 23 s (1 face) to 4.1 min (14 faces) on 16 vCPUs (Intel Xeon), summing to 6.2 min.", "r²SCAN relaxation in a fixed cell, 2 runs (cell with vacuum, 5 steps): 9 s (10 atoms, 169 k-points) and 38 s (50 atoms, 39 k-points) on 16 vCPUs (AMD EPYC).", "r²SCAN relaxation in a fixed cell (10 atoms, 169 k-points, cell with vacuum, 6 steps): 19 s on 4 vCPUs (AMD EPYC).", "r²SCAN relaxation in a fixed cell (50 atoms, 39 k-points, cell with vacuum, 6 steps): 8 s on one H100 GPU.", "r²SCAN single point, 6 runs: from 10 s (10 atoms, 361 k-points, cell with vacuum) to 4.9 min (50 atoms, 76 k-points, cell with vacuum) on 4 vCPUs, summing to 9.2 min.", "r²SCAN single point (50 atoms, 76 k-points, cell with vacuum): 2.0 min on 16 vCPUs (AMD EPYC).", "Together these used 3.0 vCPU-hours and 8 s of an H100.", "These runs were for 4 cuts of its faces together."]}}